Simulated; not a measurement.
{"formula": "NaCu3TiS4", "space_group": "P-43m", "property": "spin–orbit splittings at the band edges", "method": {"name": "r²SCAN with spin–orbit coupling", "program": "dft", "known_error": "In our tests on 11 semiconductors with no atom heavier than tellurium, r²SCAN's split-off energies were typically 5% under the measured ones (in Carrier and Wei, arXiv:cond-mat/0403409), while its gaps are usually too narrow, and its spin splittings have had only one test against measurement (Sakano et al., arXiv:1205.3005)."}, "notes": ["The bands, and so the gap, were made self-consistent with spin–orbit coupling, with no atom moved.", "The remaining notes are on the crystal's structure and ground state.", "r²SCAN puts Cu's and Ag's filled d levels too high, so such a compound's gap is typically 0.6 to 1.1 eV too narrow, and can close."], "values": {"r²SCAN_gap_without_the_coupling_eV": 1.82, "r²SCAN_gap_with_the_coupling_eV": 1.77, "valence_top_at": "R", "conduction_bottom_at": "X", "valence_split_off_energy_eV": 0.062, "valence_spin_splitting_meV": 0, "valence_spin_splitting_coefficient_α_eV_Å": "under 0.05", "conduction_spin_splitting_meV": 0, "conduction_spin_splitting_coefficient_α_eV_Å": "under 0.05"}, "structure": {"cell": {"a": 5.614}, "sites": [["Na", "1a", 0, 0, 0], ["Cu", "3c", 0, 0.5, 0.5], ["Ti", "1b", 0.5, 0.5, 0.5], ["S", "4e", 0.2688, 0.2688, 0.2688]], "relaxed_in": "r²SCAN", "starting_structure": "a calculated one, made by putting other elements into a structure from the Materials Project or the Crystallography Open Database and relaxing it with the learned potential PET-OMat"}, "ground_state": {"method": "r²SCAN", "program": "dft", "energy_above_hull_meV_per_atom": 0, "magnetic_order": "none"}, "notes_on_the_results": {"notes": ["Without the coupling, the valence edge at R is a threefold level. With it, the edge there is twofold, counting spins, and a fourfold level lies 62 meV lower, which is the split-off energy. The coupling has the reverse of its sign in p orbitals, so papers often give this energy a minus sign.", "Without the coupling, the conduction edge isn't a threefold level that lies clear of the other bands, so it gets no split-off energy.", "Spins at the valence edge: the band's two branches lie within 1 meV of each other. Near R they have no splitting that is linear in k, or one with a coefficient under 0.05 eV Å.", "Spins at the conduction edge: the band's two branches lie within 1 meV of each other. Near X they have no splitting that is linear in k, or one with a coefficient under 0.05 eV Å. The fit gives about 0.023, which is too small to be resolved here."]}, "run_times": {"this_property": ["r²SCAN+SOC single point with band energies (9 atoms, 54 k-points, with a search for the band edges over many further k-points): 25 s on 16 vCPUs (Intel Xeon)."]}}